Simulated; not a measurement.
{"formula": "Sc6As2S", "space_group": "C2/m", "property": "altermagnetism and spin splitting", "method": {"name": "r²SCAN", "program": "dft", "known_error": "Its classing of a given order agreed with a second analysis for all 137 antiferromagnets in our tests, so it is as sure as the calculated order and structure."}, "caution": "The crystal's structure or ground state is in some doubt; see the notes after the results.", "structure": {"cell": {"a": 11.254, "b": 3.751, "c": 8.665, "beta": 90.43}, "sites": [["Sc", "4i", 0.0657, 0, 0.2757], ["Sc", "4i", 0.3574, 0, 0.0586], ["Sc", "4i", 0.3571, 0, 0.4474], ["As", "4i", 0.2516, 0, 0.7507], ["S", "2a", 0, 0, 0]], "relaxed_in": "r²SCAN", "starting_structure": "a calculated one from the Alexandria database"}, "values": {"is_altermagnet": false, "largest_spin_moment_within_a_sphere_μB": 0.25}, "ground_state": {"method": "r²SCAN", "program": "dft", "energy_above_hull_meV_per_atom": 3, "magnetic_order": "antiferromagnetic", "kind_of_order_is_decided_in_this_method": false}, "notes_on_the_results": {"notes": ["In the calculated order, spins are parallel out to 3.22 Å, and opposed in all of the Sc3–Sc3 pairs at 3.34 Å and in none of the Sc2–Sc3 pairs at 3.37 Å. An element's sites are numbered as they come in the structure. The real crystal's pattern can be another.", "It isn't an altermagnet, since a translation takes one spin's atoms to the other's, which makes the two spins' bands the same at every k-point. None of the orders that were searched is one.", "The remaining notes are on the crystal's structure and ground state.", "The magnetic order is undecided, since the lowest states are too close to rank with confidence. DFT often gives a metal weak moments that the real one lacks, so this one's may not be real."]}}